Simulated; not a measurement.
{"formula": "Sr6AgAl", "space_group": "I4/mmm", "property": "Bader charges", "method": {"name": "r²SCAN, with Bader's analysis of the density", "program": "our DFT code", "known_error": "In our tests on over 100 crystals, our DFT code's and VASP's mean charges of an element differed by 0.01 e in the median, and by about 0.3 e at most, in perchlorates, where our DFT code's match a calculation with all the electrons."}, "notes": ["Sites are numbered by element in the order of the structure's list, and are given only where an element's atoms differ by 0.05 e or more.", "A Bader charge is not an oxidation state: in a salt it's usually smaller, and in an alloy it also counts how the atoms share the space.", "Our own script averages the atoms' charges, and gives any maximum of the density on a bond between two like atoms of a non-metal or metalloid to those atoms.", "Electrons between the atoms, as in an electride, count as an atom's unless the density has a maximum there."], "values": {"mean_charges_e": {"Sr": 0.63, "Ag": -1.66, "Al": -2.1}, "charges_of_unlike_sites_e": {"Sr1": -0.28, "Sr2": 1.08}, "mean_basin_volumes_Å3": {"Sr": 39.8, "Ag": 47.8, "Al": 56.1}}, "structure": {"cell": {"a": 5.733, "c": 20.836}, "sites": [["Sr", "4e", 0, 0, 0.2527], ["Sr", "8g", 0, 0.5, 0.0892], ["Ag", "2a", 0, 0, 0], ["Al", "2b", 0, 0, 0.5]], "relaxed_in": "r²SCAN", "starting_structure": "a calculated one from the Alexandria database"}, "ground_state": {"method": "r²SCAN", "program": "our DFT code", "energy_above_hull_meV_per_atom": 56, "magnetic_order": "none"}, "run_times": {"this_property": ["Our DFT code, r²SCAN single point with Bader charges (8 atoms, 243 k-points): 13 s on 4 vCPUs (AMD EPYC)."]}}